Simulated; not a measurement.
{"formula": "Ag2SnTeSe2", "space_group": "Cmc2_1", "property": "self-trapping of a carrier as a small polaron", "of": {"carrier": "hole"}, "method": {"name": "r²SCAN+rVV10 supercell at one k-point, searched from several distortions in PBEsol, with the carrier's self-interaction avoided by taking its energy from an orbital of the distorted, neutral cell and its forces from a run with a twentieth of it", "program": "VASP 6.6.1, with our DFT code for the permittivities", "known_error": "In 34 cases in oxides and halides, of which only three were free holes, it agreed with measurement on whether a carrier traps itself."}, "notes": ["A starting distortion around a single atom was calculated for Se, Ag and Te, and for no other element.", "The values leave out spin–orbit coupling.", "The remaining notes are on the crystal's structure and ground state.", "The ground state's two gaps alone don't show whether spin–orbit coupling has inverted the bands.", "r²SCAN+rVV10 puts Cu's and Ag's filled d levels too high, so such a compound's gap is typically 0.6 to 1.1 eV too narrow, and can close."], "structure": {"cell": {"a": 12.781, "b": 7.557, "c": 7.246}, "sites": [["Ag", "8b", 0.1724, 0.1549, 0], ["Sn", "4a", 0, 0.3161, 0.4534], ["Te", "4a", 0, 0.3271, 0.8446], ["Se", "8b", 0.1682, 0.1672, 0.3611]], "relaxed_in": "r²SCAN+rVV10", "starting_structure": "a calculated one from the Alexandria database"}, "values": {"trapping_energy_eV": 0.0}, "ground_state": {"method": "r²SCAN+rVV10", "program": "our DFT code", "energy_above_hull_meV_per_atom": 61, "magnetic_order": "none"}, "notes_on_the_results": {"notes": ["The supercell has 48 atoms, and its images lie 10.5 Å apart. In that cell, at one mean-value k-point, away from Γ, VASP relaxed five starting distortions with PBEsol, in which none bound the hole, and then the likeliest of them with r²SCAN+rVV10. In r²SCAN+rVV10, at that k-point, the undistorted cell's highest filled orbital is 43% on Se, 40% on Ag and 14% on Te, counting only what lies within spheres about the atoms.", "No self-trapped hole was found. From the likeliest starting structure it spread too far to count as localised in both functionals, even when the forces that it exerts on the atoms were artificially increased. So the trapping energy is given as 0. A large polaron, wider than the cell, isn't ruled out."]}, "run_times": {"this_property": ["Our DFT code, r²SCAN single point, 2 runs (12 atoms): 8 s (36 k-points) and 26 s (5×5×5 k-mesh) on 4 vCPUs.", "Our DFT code, r²SCAN single point with band energies, 3 runs (12 atoms, 72 k-points): from 17 s (bands at 4 k-points) to 1.8 min (bands at 76 k-points) on 4 vCPUs (Intel Xeon), summing to 2.4 min.", "Our DFT code, r²SCAN DFPT permittivity and Born charges with their ground state (12 atoms, 3×3×3 k-mesh): 4.0 min on 16 vCPUs (AMD EPYC).", "Our DFT code, r²SCAN DFPT Γ-point phonons with their ground state (12 atoms, 3×3×3 k-mesh): 17 min on 16 vCPUs (AMD EPYC)."]}}